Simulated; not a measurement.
{"step": "RhF6* + Al* → RhF5* + AlF*", "covered_by": "Al*, 12 in the cell, or 11.9 a nm²", "face": "Rh(111)", "about": "Part of a network of reactions for the thermal atomic layer deposition of Rh on itself. The slab was cut from the crystal at rev-vdW-DF2's lattice (a = 3.811 Å), and is 6.6 Å thick, with its lowest 50% of atoms held. In rev-vdW-DF2's tests of this slab with Cl, CO and an adatom, a finer k-mesh than the energies' moved an energy of adsorption by up to 0.01 eV (0.6%), a wider cell (where the site was the same) by 0.04 eV (2.1%), and more held layers by 0.06 eV (3.0%), where the percentages are of those energies' mean size. The clean slab has no moment in rev-vdW-DF2, but r²SCAN+rVV10 has a magnetic state that is 3 meV an atom lower, which isn't used.", "method": "Plane-wave PAW DFT in our DFT code. rev-vdW-DF2 made the structures and vibrations, from starts that learned potentials proposed, and r²SCAN+rVV10, optB88-vdW and RPBE are single points on those structures. optB88-vdW is close kin to rev-vdW-DF2, so their agreement shows little. RPBE has no dispersion, so it binds large fragments too weakly, to the slab and to each other. A star marks what is adsorbed. Energies are electronic, with no zero-point energy unless they say so. PET-MAD ran with D3 dispersion. The slab is Rh64, with its lowest 32 atoms held, in a cell of 1.01 nm² by 25 Å, with a dipole correction. Its k-mesh is 2×2 shifted for structures and 3×3 shifted for energies, which are extrapolated from a Gaussian smearing of 0.2 eV. Each energy had a search for lower electronic states. rev-vdW-DF2's also tested for a magnet, and the other methods have spin only where it found one. In a bond or a structure the slab's atoms are marked (s) and the layer's (l), and z is from the slab's highest atom under the layer alone. Atoms count as bonded within 1.22 times the sum of their covalent radii plus 0.1 Å, and hollows of different stacking aren't told apart. Wavenumbers are with the slab held still, so by the reduced mass the stretch of a bond to one of its atoms is too low, by up to about half where that atom is much the lighter. The layer is held still too, so the stretch of a heavy atom's bond to one of its light atoms can be several times too low. The layer serves as the surface. Its atoms stay near their places in the lowest arrangement found in which all touch the slab, and none of the slab's moves by over about 1.8 Å. Each energy is taken against that layer alone. Whatever the equation names is added to the whole layer. Whether such a layer would form, or last at a process's temperature, isn't tested here. Each reactant and product is at its lowest found, in a cell of its own with the whole layer. But RhF6* was sought by landing the free molecule, so a lower form may lie behind a barrier. A path may pass through such a form, and the values still count from the given one.", "the_layer_alone_in_rev-vdW-DF2": {"copies_by_their_bonds": {"Al to 3 Rh": 12}, "contacts_of_bonding_length_between_copies": {"Al–Al": 27}}, "search": "The learned potential PET-MAD began 18 scans and 40 guesses with the bonds half made, and refined the lowest. DFT tried 1 of its lowest paths, and a lower one may exist. Moves between sites are taken to be faster than the step.", "known_errors": ["Against 15 barriers of small molecules on Ru, Rh, Ir and NiAl, derived from measurements (three are those of functionals that match molecular beams, one of them RPBE), the mean absolute error was 0.41 eV (46% of the mean size) in rev-vdW-DF2, 0.50 (55%) in r²SCAN+rVV10, 0.35 (39%) in optB88-vdW and 0.16 (18%) in RPBE. On average rev-vdW-DF2 put the 7 from the gas 0.56 eV (77%) too low, the 5 splittings on the surface 0.29 eV (31%) too low and the 3 recombinations 0.28 eV (22%) too high. In rev-vdW-DF2, 29 differences between them of over 0.2 eV (0.87 on average) were 58% off, and 86% had the right sign. So rev-vdW-DF2 missed our pass mark (0.2 eV and 25%, with differences under 50% off and 85% right in sign). RPBE met it. Trends between faces are barely tested. No measured case had a halogen, a precursor or a large ligand, or was on Mo or a silicide.", "In all 26 whole reactions that were checked against tabulated enthalpies (of metal halides, carbonyls and RuO₄), all four methods put the way from the gaseous precursor to the film too far uphill, by a mean 1.6 to 1.9 eV a molecule (47% to 57% of the mean size). Their spread doesn't show this error, and how it's shared among the steps is unknown.", "That check is of clean faces. Among spectators only two values were checked, water's binding among O on Ru and CO's barrier to burning among O on Rh (with 0.44 of a layer, against the measured 0.5), and the mean absolute error was 0.18 eV (20% of the mean size) in rev-vdW-DF2, 0.33 (37%) in r²SCAN+rVV10, 0.18 (21%) in optB88-vdW and 0.27 (30%) in RPBE. These are too few for a pass.", "A lower arrangement may exist. A fragment that is no step's reactant has seldom had such a start.", "Of 161 random states and tops on covered faces, a search twice as long from another seed found one lower by over 0.1 eV for 29 (18%), by 1.12 eV at most, and only a higher one for 25. It found one for 1 of the 2 that had none.", "In 14 random cases with no spin in the narrower cells, VASP's r²SCAN+rVV10 gave the saddles' heights over their two ends within 0.008 eV of this program's on average (1.0% of their mean size), and 0.04 eV at worst."], "outcome": "The top is a saddle that was converged on DFT's forces, with a negative curvature along its mode. DFT relaxations from its two sides gave the structures before and after it. Those could stop at 0.05 eV/Å, so either may be a shelf and no true minimum. The saddle's mode hardly changes the reacting Rh–F or F–Al distance, so it's mainly another motion, such as a turn, a slide or an approach to the slab.", "top_above_the_reactants_eV": {"covered": {"rev-vdW-DF2": 0.33, "r²SCAN+rVV10": 0.54, "optB88-vdW": 0.33, "RPBE": 0.31, "range": "0.23 eV, 61% of their mean size (0.21 eV without RPBE)"}, "clean": {"rev-vdW-DF2": 0.16, "r²SCAN+rVV10": 0.08, "optB88-vdW": 0.13, "RPBE": 0.41}}, "rise_of_the_top_from_the_clean_face_eV": {"rev-vdW-DF2": -3.89, "r²SCAN+rVV10": -4.02, "optB88-vdW": -3.9, "RPBE": -4.34, "range": "0.45 eV, 11% of their mean size (0.13 eV without RPBE)", "signs": "agree"}, "rates": {"about": "By transition-state theory, at kT/h over the highest in free energy of the top and the two sides, with no tunnelling, diffusion or count of equivalent paths. Where two fragments meet, a constant is per site, and is to be multiplied by both coverages. The adsorbate's atoms vibrate harmonically on a rigid slab, with imaginary modes and those under 50 cm⁻¹ raised to that, which understates the entropy of what is loosely bound. They leave out the layer's own vibrations and the entropy of its arrangements. The products apart have no energy here, so no rise to them is counted.", "°C": [200, 300, 400], "forward": {"rev-vdW-DF2_zero_point_change_to_the_top_eV": -0.02, "rev-vdW-DF2_prefactor_over_the_top_at_300_°C_per_s": "2.7e+12", "log10_rate_constant_per_s": {"rev-vdW-DF2": [9.1, 9.7, 10.1], "r²SCAN+rVV10": [6.8, 7.8, 8.5], "optB88-vdW": [9.1, 9.7, 10.1], "RPBE": [9.3, 9.8, 10.2], "range": [2.5, 2.0, 1.7], "range_without_RPBE": [2.3, 1.9, 1.6]}}}, "in_rev-vdW-DF2": {"apart": {"RhF6*": "F to 1 Al (×3)", "Al*": "Al to 5 Al and 3 Rh"}, "along_the_path": {"before": {"eV_against_the_top_on_the_structures_mesh": -0.1, "parting_Rh1–F2_Å": 1.88, "forming_F2–Al8_Å": 5.49, "bonded": "F to 1 Al (×3); Al to 6 Al and 1 Rh"}, "top": {"eV_against_the_top_on_the_structures_mesh": 0.0, "parting_Rh1–F2_Å": 1.87, "forming_F2–Al8_Å": 5.81, "bonded": "Rh to 2 Al; F to 1 Al (×3); Al to 6 Al and 1 Rh"}, "after": {"eV_against_the_top_on_the_structures_mesh": -9.07, "parting_Rh1–F2_Å": 3.33, "forming_F2–Al8_Å": 1.84, "bonded": "Rh to 4 Al; F to 1 Al; F to 2 Al (×5); Al to 4 Al and 3 Rh"}}, "at_the_top": {"bonds_to_the_slab_Å": {"Rh1–Al(l)": [2.97, 3.09], "F3–Al(l)": [1.74], "F5–Al(l)": [1.72], "F6–Al(l)": [1.77], "Al8–Rh(s)": [2.53], "Al8–Al(l)": [2.76, 2.79, 2.81, 2.88, 2.91, 2.95]}, "own_bonds_Å": {"Rh1–F2": 1.87, "Rh1–F3": 2.19, "Rh1–F4": 1.88, "Rh1–F5": 2.21, "Rh1–F6": 2.23, "Rh1–F7": 1.89}, "bader_charge_e": -2.32, "bader_charges_e": {"Rh1": 1.42, "F2": -0.5, "F3": -0.86, "F4": -0.52, "F5": -0.85, "F6": -0.9, "F7": -0.54, "Al8": 0.44}, "work_function_eV": {"the_layer_alone": 4.6, "with_it": 6.55}, "wavenumbers_cm-1": "50i 20 46 69 87 99 168 172 176 178 190 197 207 214 220 256 263 290 470 499 530 595 605 618", "structure_Å": "Rh1 0.00 0.00 4.47; F2 0.36 -1.47 5.57; F3 -1.37 -1.44 3.55; F4 -1.58 0.58 5.30; F5 1.87 -0.80 3.62; F6 -0.56 1.83 3.33; F7 1.21 1.26 5.19; Al8 0.50 -6.38 2.47; Al(l) 0.47 1.65 1.90; Al(l) -1.05 -1.03 1.89; Al(l) 2.00 -1.02 1.91; Rh(s) 0.46 -6.35 -0.06; Al(l) 2.94 -4.90 1.88; Al(l) -2.00 -4.93 1.88; Al(l) 2.85 -7.71 1.88; Al(l) 0.46 -9.21 1.89; Al(l) -1.91 -7.69 1.86; Al(l) 0.47 -3.67 1.83"}}, "notes": ["The equation's Al* is a further atom on the whole layer, which is often bound more weakly than the layer's own, and its coverage isn't the layer's. Handing the same piece to the layer's own atoms is another step, the plain splitting.", "RhF6* is taken as it lands from the gas, with no full bond from its Rh to the slab. A form with one may be much lower, and may be the one in which it lands on another face.", "Past the top further bonds part, to give AlF* + Rh* + 5 F*, so the path doesn't end at the equation's products."], "doubts": ["Some of these results are doubtful; see the notes after them."], "notes_on_the_results": {"doubts": ["On PET-MAD 106 of 112 starts of RhF6* broke up, so it may split as it lands. Its state is only the lowest that stayed whole.", "RhF6* on the clean face has a moment, but r²SCAN+rVV10 would make the whole slab a magnet. So that method ran without spin, and its energy includes rev-vdW-DF2's change with spin, of -0.07 eV.", "Al* moves distant atoms of the slab or the layer by up to 1.24 Å, so its energy may include a change of the face itself.", "The clean face's top has a moment, but r²SCAN+rVV10 would make the whole slab a magnet. So that method ran without spin, and its energy includes rev-vdW-DF2's change with spin, of -0.00 eV."]}, "run_times": ["a search for a fragment's layers with the learned potential PET-MAD (84 atoms): 578 s on 16 vCPUs (AMD EPYC).", "anneals by molecular dynamics, and relaxations with a learned potential, and not DFT (76 atoms): 73 s on one shared H100.", "relaxations with a learned potential, and not DFT (76 atoms): 1 s on one shared H100.", "rev-vdW-DF2 relaxation of a slab in our DFT code, 4 runs (76 atoms): 26 to 37 s each on 16 vCPUs (AMD EPYC).", "rev-vdW-DF2 single point on a slab in our DFT code, with a search for lower electronic states, 4 runs (76 to 84 atoms): 24 to 756 s each on 16 vCPUs (AMD EPYC, Intel Xeon).", "a search for a fragment's poses with the learned potential PET-MAD (83 atoms): 1,828 s on 16 vCPUs (AMD EPYC).", "a search for a step's saddles with the learned potential PET-MAD (84 atoms): 2,170 s on 16 vCPUs (Intel Xeon).", "rev-vdW-DF2 search for a saddle and its ends in our DFT code, with the learned potential PET-MAD choosing the steps (84 atoms): 1,101 s on 16 vCPUs (AMD EPYC).", "r²SCAN+rVV10 single point on a slab in our DFT code, with a search for lower electronic states, 2 runs (76 to 84 atoms): 311 to 435 s each on 16 vCPUs (Intel Xeon).", "optB88-vdW single point on a slab in our DFT code, with a search for lower electronic states, 2 runs (76 to 84 atoms): 70 to 88 s each on 16 vCPUs (Intel Xeon).", "RPBE single point on a slab in our DFT code, with a search for lower electronic states, 2 runs (76 to 84 atoms): 44 to 86 s each on 16 vCPUs (AMD EPYC, Intel Xeon).", "rev-vdW-DF2 force constants of an adsorbate by finite differences in our DFT code, 2 runs (84 atoms): 319 to 748 s each on 16 vCPUs (AMD EPYC, Intel Xeon)."]}